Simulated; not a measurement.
{"formula": "Zr2FeIr", "space_group": "P4/mmm", "property": "relaxed structure and formation energy", "method": {"name": "r²SCAN", "program": "dft", "known_error": "On magnetic metals in our tests, it missed measured formation enthalpies by 0.08 eV per atom and volumes by 2% on average. Its competing phases and elements may have used any of our builds. Put on one zero, their energies agreed within 0.13 meV per atom in nine of ten, but about one magnetic run in fifty ended in another state."}, "notes": ["A learned potential took the relaxation's first steps, and DFT finished it. No distortion of lower symmetry was looked for, except any that an order of spins or orbitals brings, so the crystal may be unstable against one.", "The values with spin–orbit coupling rest on a further run, with no atom moved and the spins started along c. All the others leave it out.", "The hull is built from a list of measured and predicted phases of these elements, in the same method. Most of those were relaxed by a learned potential and then loosely by DFT, which in a few left the potential's cell as it was.", "In our tests the cohesive energies of 22 transition metals missed by 0.4 eV per atom on average, and a compound carries its elements' errors in proportion.", "The states at the Fermi level are averaged over about 0.1 eV.", "The formation energy is relative to ω-Zr (lower in r²SCAN than its usual form), ferromagnetic bcc Fe and fcc Ir.", "r²SCAN puts the magnetic metals Cr, Fe and Co too low in energy beside many of their compounds, so one that has been made can seem unstable, most of all where that element is among its competing phases. In our tests, the formation energies of CoSb, Co₂P, Zr₂Co, HfCo₂, FeGe, FeSi and Cr₃Si lay about 0.1 to 0.2 eV per atom above measured ones, but those of Pt's alloys with Cr or Fe (CrPt₃, FePt, FePt₃ and Fe₃Pt) lay about as far below.", "r²SCAN can give a metal moments that are too large, or that the real one lacks, and can choose the wrong order."], "values": {"formation_energy_eV_per_atom": -0.525, "energy_above_hull_meV_per_atom": 84, "cohesive_energy_eV_per_atom": 6.32, "band_gap_eV": 0.0, "states_at_fermi_level_per_eV_per_atom": 0.63, "unenhanced_sommerfeld_coefficient_mJ_per_K2_per_mol_of_atoms": 1.47, "density_g_per_cm3": 10.38, "volume_Å3_per_atom": 17.22, "magnetic_order": "antiferromagnetic", "kind_of_order_is_decided_in_this_method": true, "net_moment_μB_per_formula_unit": 0.0, "formation_energy_with_spin_orbit_eV_per_atom": -0.523, "band_gap_with_spin_orbit_eV": 0.0, "states_at_fermi_level_with_spin_orbit_per_eV_per_atom": 0.64, "dimensions_of_bonding": 3, "is_polar": false, "nearest_neighbours_Å": {"Zr–Fe": 2.82, "Zr–Ir": 2.82}, "neighbours": {"Zr": "4 Fe at 2.82 Å, 4 Ir at 2.82 Å and 6 Zr (4 at 3.23 and 2 at 3.29 Å)", "Fe": "8 Zr at 2.82 Å, 4 Ir at 3.23 Å and 2 Fe at 3.29 Å", "Ir": "8 Zr at 2.82 Å, 4 Fe at 3.23 Å and 2 Ir at 3.29 Å"}, "lowest_mixture_of_other_formulas": [{"formula": "Zr5Ir3", "space_group": "P6_122", "share_of_atoms": 0.5, "formation_energy_eV_per_atom": -0.825, "structure_is_from": "the Materials Project"}, {"formula": "ZrFe2", "space_group": "Fd-3m", "share_of_atoms": 0.375, "formation_energy_eV_per_atom": -0.199, "structure_is_from": "the Materials Project"}, {"formula": "ZrIr", "space_group": "Cmcm", "share_of_atoms": 0.125, "formation_energy_eV_per_atom": -0.972, "structure_is_from": "the Materials Project"}], "energy_above_that_mixture_meV_per_atom": 84}, "structure": {"cell": {"a": 4.574, "c": 3.291}, "sites": [["Zr", "2e", 0, 0.5, 0.5], ["Fe", "1a", 0, 0, 0], ["Ir", "1c", 0.5, 0.5, 0]], "relaxed_in": "r²SCAN", "before_relaxation": {"source": "a calculated one from the Alexandria database", "space_group": "P4/mmm", "cell": {"a": 4.585, "c": 3.303}, "sites": [["Zr", "2e", 0, 0.5, 0.5], ["Fe", "1a", 0, 0, 0], ["Ir", "1c", 0.5, 0.5, 0]]}}, "notes_on_the_results": {"notes": ["Another structure of this formula, one built by analogy with a form of Hf₂FeIr, in space group Fm-3m, lies 25 meV per atom below the crystal. That structure has a formation energy of −0.550 eV per atom and 17.3 Å³ per atom, and is listed with 4 atoms in its primitive cell. On its own mesh of k-points, that structure's gap is zero in r²SCAN."]}, "run_times": {"relaxation_and_ground_state": ["The learned potential PET-OMat, first guess at the structure, which DFT may not use (4 atoms): 9 s on 4 vCPUs (AMD EPYC).", "r²SCAN single point, 13 runs: from 3 s (4 atoms, 175 k-points, spin-polarised) to 18 s (16 atoms, 144 k-points, spin-polarised, light settings) on 4 vCPUs (AMD EPYC), summing to 2.0 min.", "r²SCAN single point, 2 runs (spin-polarised): 7 s (16 atoms, 144 k-points, light settings) and 11 s (8 atoms, 1,400 k-points) on 16 vCPUs (AMD EPYC).", "r²SCAN relaxation (4 atoms, 512 k-points, spin-polarised, 5 steps): 11 s on 4 vCPUs (AMD EPYC).", "r²SCAN relaxation, 3 runs (spin-polarised): from 6 s (8 atoms, 256 k-points, 4 steps) to 17 s (8 atoms, 1,400 k-points, 4 steps) on 16 vCPUs (AMD EPYC), summing to 34 s.", "r²SCAN single point (4 atoms, 512 k-points, spin-polarised, light settings): 10 s on 4 vCPUs (AMD EPYC).", "r²SCAN single point with band energies (8 atoms, 1,400 k-points, bands at 168 k-points, spin-polarised): 13 s on 16 vCPUs (AMD EPYC).", "r²SCAN single point with density of states (8 atoms, 225 k-points, 1,800-point k-mesh for the density of states, spin-polarised): 8 s on 16 vCPUs (AMD EPYC).", "r²SCAN+SOC single point with density of states (8 atoms, 225 k-points, 1,800-point k-mesh for the density of states): 21 s on 16 vCPUs (AMD EPYC).", "Together these used 35 vCPU-minutes."]}}